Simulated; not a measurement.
{"formula": "CaFe4(PO4)4", "space_group": "P1", "property": "electric field gradients and quadrupole couplings", "method": {"name": "r²SCAN+U (U = 2.5 eV on Fe)", "program": "dft", "known_error": "In our tests on 74 crystals, none a known magnet or with a U, 83 quadrupole couplings lay typically 10% from the measured ones, but small ones can be far off, and in four salts with nearly degenerate d orbitals Fe's Mössbauer splittings were mostly 1.6 to 3 times too large."}, "notes": ["The gradients are for atoms at rest. Vzz is the tensor's principal value of largest size. A coupling is the size of eQVzz/h, for the isotope's tabulated quadrupole moment Q (Stone, IAEA, INDC(NDS)-0833, 2021). A site's number counts its element's sites in the structure's order.", "The gradients are those of the magnetic state, whose order, uneven filling of the orbitals or slight distortion can give a site a gradient or an asymmetry that the structure's symmetry forbids. Where it makes a site's atoms differ, the largest is given. An NQR line leaves out the hyperfine field of that order, which would split it.", "The remaining notes are on the crystal's structure and ground state.", "In our tests on oxides, the gap in r²SCAN with a U missed measured ones by 0.5 eV on average, and was about as often too wide as too narrow.", "r²SCAN+U can choose the wrong magnetic order, or give one to a crystal that really has none."], "caution": "Some of these results are doubtful; see the notes after them.", "structure": {"cell": {"a": 5.371, "b": 8.454, "c": 8.719, "alpha": 93.58, "beta": 93.69, "gamma": 102.96}, "sites": [["Ca", "1a", -0.0028, -0.0014, -0.0012], ["Fe", "1a", 0.2941, 0.6834, 0.0133], ["Fe", "1a", 0.3868, 0.2424, 0.497], ["Fe", "1a", 0.7109, 0.3216, 0.0139], ["Fe", "1a", 0.7504, 0.7916, 0.5145], ["P", "1a", 0.1968, 0.3246, 0.1717], ["P", "1a", 0.2509, 0.8535, 0.3388], ["P", "1a", 0.7429, 0.6702, 0.8386], ["P", "1a", 0.8866, 0.18, 0.6745], ["O", "1a", 0.031, 0.7497, 0.8577], ["O", "1a", 0.1701, 0.2553, 0.6548], ["O", "1a", 0.1763, 0.8473, 0.1658], ["O", "1a", 0.1625, 0.4778, 0.0969], ["O", "1a", 0.3031, 0.0296, 0.4086], ["O", "1a", 0.3275, 0.3697, 0.336], ["O", "1a", 0.3538, 0.2271, 0.0761], ["O", "1a", 0.4916, 0.7844, 0.3579], ["O", "1a", 0.7208, 0.2765, 0.5876], ["O", "1a", 0.6133, 0.7931, 0.9272], ["O", "1a", 0.6461, 0.6501, 0.6661], ["O", "1a", 0.666, 0.508, 0.9074], ["O", "1a", 0.8235, 1.0008, 0.6101], ["O", "1a", 0.8449, 0.1817, 0.846], ["O", "1a", 0.9245, 0.213, 0.1683], ["O", "1a", 1.0344, 0.7493, 0.4205]], "relaxed_in": "r²SCAN+U (U = 2.5 eV on Fe)", "starting_structure": "a calculated one from the Materials Project"}, "values": {"sites": {"Ca": {"Vzz_1e21_V_per_m2": 5.42, "asymmetry": 0.57, "isotope": "43Ca", "quadrupole_coupling_size_MHz": 5.35, "highest_NQR_line_MHz": 1.11}, "Fe1": {"Vzz_1e21_V_per_m2": 13.3, "asymmetry": 0.02}, "Fe2": {"Vzz_1e21_V_per_m2": 4.59, "asymmetry": 0.6}, "Fe3": {"Vzz_1e21_V_per_m2": 13.4, "asymmetry": 0.38}, "Fe4": {"Vzz_1e21_V_per_m2": 3.34, "asymmetry": 0.7}, "P1": {"Vzz_1e21_V_per_m2": -0.4, "asymmetry": 0.62}, "P2": {"Vzz_1e21_V_per_m2": 1.27, "asymmetry": 0.82}, "P3": {"Vzz_1e21_V_per_m2": 1.22, "asymmetry": 0.87}, "P4": {"Vzz_1e21_V_per_m2": 1.59, "asymmetry": 0.67}, "O1": {"Vzz_1e21_V_per_m2": 8.49, "asymmetry": 0.48, "Vzz_axis": "towards a neighbouring P", "isotope": "17O", "quadrupole_coupling_size_MHz": 5.26, "highest_NQR_line_MHz": 1.51}, "O2": {"Vzz_1e21_V_per_m2": 9.33, "asymmetry": 0.27, "Vzz_axis": "towards a neighbouring P", "isotope": "17O", "quadrupole_coupling_size_MHz": 5.78, "highest_NQR_line_MHz": 1.71}, "O3": {"Vzz_1e21_V_per_m2": 8.4, "asymmetry": 0.39, "Vzz_axis": "towards a neighbouring P", "isotope": "17O", "quadrupole_coupling_size_MHz": 5.2, "highest_NQR_line_MHz": 1.52}, "O4": {"Vzz_1e21_V_per_m2": 9.53, "asymmetry": 0.34, "Vzz_axis": "towards a neighbouring P", "isotope": "17O", "quadrupole_coupling_size_MHz": 5.9, "highest_NQR_line_MHz": 1.73}, "O5": {"Vzz_1e21_V_per_m2": 10.6, "asymmetry": 0.07, "Vzz_axis": "towards a neighbouring P", "isotope": "17O", "quadrupole_coupling_size_MHz": 6.59, "highest_NQR_line_MHz": 1.98}, "O6": {"Vzz_1e21_V_per_m2": 9.52, "asymmetry": 0.27, "Vzz_axis": "towards a neighbouring P", "isotope": "17O", "quadrupole_coupling_size_MHz": 5.89, "highest_NQR_line_MHz": 1.74}, "O7": {"Vzz_1e21_V_per_m2": 8.62, "asymmetry": 0.56, "Vzz_axis": "towards a neighbouring P", "isotope": "17O", "quadrupole_coupling_size_MHz": 5.33, "highest_NQR_line_MHz": 1.52}, "O8": {"Vzz_1e21_V_per_m2": 9.35, "asymmetry": 0.31, "Vzz_axis": "towards a neighbouring P", "isotope": "17O", "quadrupole_coupling_size_MHz": 5.79, "highest_NQR_line_MHz": 1.7}, "O9": {"Vzz_1e21_V_per_m2": 9.74, "asymmetry": 0.22, "Vzz_axis": "towards a neighbouring P", "isotope": "17O", "quadrupole_coupling_size_MHz": 6.03, "highest_NQR_line_MHz": 1.79}, "O10": {"Vzz_1e21_V_per_m2": 8.11, "asymmetry": 0.57, "Vzz_axis": "towards a neighbouring P", "isotope": "17O", "quadrupole_coupling_size_MHz": 5.02, "highest_NQR_line_MHz": 1.43}, "O11": {"Vzz_1e21_V_per_m2": 9.2, "asymmetry": 0.33, "Vzz_axis": "at 13° to its shortest bond (to P)", "isotope": "17O", "quadrupole_coupling_size_MHz": 5.7, "highest_NQR_line_MHz": 1.67}, "O12": {"Vzz_1e21_V_per_m2": 9.72, "asymmetry": 0.19, "Vzz_axis": "towards a neighbouring P", "isotope": "17O", "quadrupole_coupling_size_MHz": 6.02, "highest_NQR_line_MHz": 1.79}, "O13": {"Vzz_1e21_V_per_m2": 10.5, "asymmetry": 0.07, "Vzz_axis": "towards a neighbouring P", "isotope": "17O", "quadrupole_coupling_size_MHz": 6.53, "highest_NQR_line_MHz": 1.96}, "O14": {"Vzz_1e21_V_per_m2": 9.21, "asymmetry": 0.35, "Vzz_axis": "towards a neighbouring P", "isotope": "17O", "quadrupole_coupling_size_MHz": 5.7, "highest_NQR_line_MHz": 1.67}, "O15": {"Vzz_1e21_V_per_m2": 8.08, "asymmetry": 0.41, "Vzz_axis": "towards a neighbouring P", "isotope": "17O", "quadrupole_coupling_size_MHz": 5.0, "highest_NQR_line_MHz": 1.46}, "O16": {"Vzz_1e21_V_per_m2": 9.44, "asymmetry": 0.25, "Vzz_axis": "towards a neighbouring P", "isotope": "17O", "quadrupole_coupling_size_MHz": 5.85, "highest_NQR_line_MHz": 1.73}}}, "ground_state": {"method": "r²SCAN+U", "program": "dft", "energy_above_hull_meV_per_atom": 74, "magnetic_order": "ferrimagnetic"}, "notes_on_the_results": {"notes": ["By Löwdin's projections, O13's p orbital along the axis of Vzz holds 1.58 electrons, and the two across it 1.81 each on average; O5's p orbital along the axis of Vzz holds 1.58 electrons, and the two across it 1.81 each on average; O9's p orbital along the axis of Vzz holds 1.58 electrons, and the two across it 1.79 each on average. These counts move charge from anions to cations, so they compare only between sites with like neighbours, and to about 0.03 electron. In our tests such counts followed large changes of a gradient, but not always those of about 10%.", "Where the asymmetry is near 1, Vzz's sign and axis say little.", "The remaining notes are on the crystal's structure and ground state.", "The crystal's relaxation moved far from the starting structure.", "Its opposed Fe moments are equal, as in an antiferromagnet, and it counts as ferrimagnetic only because no symmetry relates their sites.", "The electrons with a U may settle in several states, and this is the lowest that a search found in this cell."]}, "run_times": {"this_property": ["r²SCAN+U single point with electric field gradients (25 atoms, 112 k-points, spin-polarised): 2.4 min on 16 vCPUs (AMD EPYC).", "r²SCAN+U single point (25 atoms, 112 k-points, spin-polarised): 2.8 min on 16 vCPUs (AMD EPYC).", "Together these used 83 vCPU-minutes."]}}